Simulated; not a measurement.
{"formula": "SrCa8Ag6", "space_group": "R-3", "property": "orbital make-up of the electronic states", "method": {"name": "r²SCAN, with Löwdin's projections of the states", "program": "our DFT code", "known_error": "In our tests on 61 crystals, our DFT code and VASP agreed within 0.05 eV on a centre and 1 point on a share nine times in ten, but another choice of orbitals often changes a share by 10 to 60% of itself, and typically moves a centre by 0.1 eV, or by 0.3 for an early metal's d and 0.7 for a metal's p."}, "notes": ["Our DFT code projects the states on free atoms' orbitals, made orthogonal by Löwdin's method, and our own script averages over energy, so counts and shares are approximate.", "A shell's centre is the mean energy of the middle 80% of its filled states, over all its element's atoms, and its marks are the means around their 10% and 90% points. Its count includes its share of the bonds, so a formally empty shell has one too.", "Energies are from the Fermi level, and states are counted down to −12 eV. A shell may have gaps between its marks, so its centre is a mean and needn't be a level. Weight in a distant band can pull a mark far out, and the centre too.", "Densities of states are of both spins, and are converged to about 5%, except beside narrow peaks and in dips. Those at the Fermi level are averaged over about 0.1 eV, so beside a steep edge they take in its tail.", "The rest of the states lies in shells that aren't named, such as most elements' outer s, or in no orbital, as between the atoms. Most metals' empty p shells aren't projected on, so their neighbours' counts and shares take in part of that weight.", "The empty d shells of Sr and Ca are projected on for the shares, and not for the counts.", "The d shells of Sr and Ca are wide enough to take in part of the neighbours' states, so their weight at the Fermi level can be too high."], "structure": {"cell": {"a": 9.117, "c": 19.024}, "sites": [["Sr", "3a", 0, 0, 0], ["Ca", "6c", 0, 0, 0.3366], ["Ca", "18f", 0.0058, 0.3441, 0.8874], ["Ag", "18f", 0.0002, 0.3383, 0.0534]], "relaxed_in": "r²SCAN", "starting_structure": "a calculated one from the Alexandria database"}, "values": {"filled_shells": {"Ag 4d": {"electrons_per_atom": 9.9, "centre_eV": -5.14, "lower_mark_eV": -5.3, "upper_mark_eV": -4.9}}, "states_at_the_fermi_level_per_eV_per_atom": 0.88, "mean_states_per_eV_per_atom_in_ranges_from_the_fermi_level": {"−1.5 to 0 eV": 0.48, "−0.3 to 0 eV": 0.59, "0 to 0.3 eV": 1.01, "0 to 1.5 eV": 0.79}, "shares_at_the_fermi_level_percent": {"Ca 3d": 51, "Sr 4d": 10, "Ag 4d": 1, "the rest": 38}, "states_at_the_fermi_level_per_eV_per_atom_of_its_element": {"Sr 4d": 1.25, "Ca 3d": 0.84, "Ag 4d": 0.025}}, "ground_state": {"method": "r²SCAN", "program": "our DFT code", "energy_above_hull_meV_per_atom": 83, "magnetic_order": "none"}, "notes_on_the_results": {"notes": ["Within 1.5 eV of the Fermi level the density of states, per eV and atom and averaged over about 0.1 eV, is highest (1.18) at +1.40 eV. Within 1.5 eV of the Fermi level it is lowest (0.34) at the lower end of that range."]}, "run_times": {"this_property": ["Our DFT code, r²SCAN single point with density of states, 2 runs (15 atoms, 5×5×5 k-mesh, 9×9×9 k-mesh for the density of states): 31 to 56 s each on 16 vCPUs.", "Of these, the runs added for the analysis of the shells (methods run: r²SCAN) used 15 vCPU-minutes.", "Of these, the runs added for the analysis of the Fermi level (methods run: r²SCAN) used 8.3 vCPU-minutes.", "A calculation may also rest on runs that weren't added for it."]}}